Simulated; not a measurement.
{"material": "amorphous Ba₀.₇Al₀.₃O₁.₁₅ on GaN", "family": "amorphous insulators on GaN and silicon carbide", "design": {"channel": "GaN", "host": "Ba", "guest": "Al", "share": 0.3, "nitrogen": 0}, "what": "one cell of amorphous Ba₀.₇Al₀.₃O₁.₁₅", "formula": "Al14Ba32O53", "method": "Quenched from the melt with the learned potential PET-MAD, which also gave the vibrations, and relaxed with its cell in r²SCAN (our DFT code). The gap with vibrations is from one snapshot, so its difference from the gap at rest is noisy. A gap is at Γ. It passes over one filled level for every 20 anions, and up to as many empty ones that are spread over fewer than ten atoms. Our DFT code is version 0.2.0, and VASP is version 6.6.1, in our patched build r10. PET-MAD gives forces in two ways, as the gradient of its energy and by a quicker direct prediction, which needn't agree with it. This cell was quenched with the gradient, and the glasses in the method's own check against measurements with the direct forces. The optical permittivity is from r²SCAN in VASP.", "check_against_measurements": {"summary": "Barriers for holes were compared with 18 photoemission values from three groups, mostly of simple oxides on GaN. A change of insulator within one group's values was 0.63 eV off, against 1.03 eV for predicting no change, but among the metal oxides alone it was hardly better than predicting no change. Barriers for electrons failed the same check (1.6 eV off, no better than no change), and oxynitrides, the interface's own dipole and the other properties are unchecked.", "properties": {"barrier for holes": {"bar": "missed, with an error in a change of 0.63 eV, where 0.5 was allowed and predicting no change gives 1.03", "least_change_taken_as_resolved": "0.65 eV"}}, "failed": {"barrier for electrons": "an error in a change of 1.63 eV, against a bar of 0.50 and 1.60 for predicting no change"}}, "known_limit": "Against 12 measured cases on GaN and SiC, ten of this method's conduction edges were within about 0.8 eV, as often high as low. MgO's was about 3 eV too low, and that of an oxide of Al and Ti 1.5 eV too high. So a change in the barrier for electrons between insulators was no better than predicting none.", "caveats": ["By our own rule, a cell is partly crystallised if its cations' strongest Bragg peak is over half a perfect crystal's. Glassy ones have 0.15 to 0.4 of it, and some lie between.", "The hybrid's gaps of these glasses can miss those of real films by about 2 eV either way. Silica's is 9.9 eV against a measured 8.9 (Afanas'ev and Stesmans, 2000), and MgO's barriers on GaN are 2.3 eV for holes and 0.1 for electrons, against a measured 1.2 and 2.8 (Supardan and colleagues, 2019)."], "quench_ps": 13.8, "partly_crystallised": false, "density_g_cm3": 4.821, "optical_permittivity_zz": 3.242, "gap_ev": {"r2scan": 3.326, "hse06": 4.251, "dielectric_dependent_pbe0": 5.478, "dielectric_dependent_pbe0_with_vibrations": 5.326}, "cations": {"Al": {"anions_around": 4.0, "median_bond_angstrom": 1.775}, "Ba": {"anions_around": 5.5, "median_bond_angstrom": 2.689}}, "largest_force_left_ev_angstrom": 0.02, "structure_from_learned_potential": {"lattice_angstrom": [[12.493, 0.0, 0.0], [0.0, 12.493, 0.0], [0.0, 0.0, 12.493]], "sites_fractional": [["Al", 0.7424, 0.6766, 0.7835], ["O", 0.9425, 0.7523, 0.157], ["O", 0.0878, 0.5144, 0.771], ["Ba", 0.2085, 0.2861, 0.4244], ["Al", 0.2261, 0.1134, 0.1976], ["Ba", 0.9743, 0.1208, 0.9221], ["Ba", 0.9856, 0.7126, 0.9304], ["Ba", 0.0026, 0.6503, 0.6461], ["O", 0.9341, 0.8312, 0.7112], ["O", 0.4618, 0.0477, 0.5144], ["O", 0.852, 0.9968, 0.0675], ["Ba", 0.5607, 0.1392, 0.3579], ["O", 0.3438, 0.8835, 0.9249], ["Ba", 0.5565, 0.534, 0.2974], ["O", 0.305, 0.0781, 0.6933], ["Ba", 0.3276, 0.546, 0.0151], ["Ba", 0.3357, 0.9172, 0.3939], ["O", 0.2799, 0.2444, 0.208], ["Al", 0.1949, 0.1581, 0.6566], ["Ba", 0.8733, 0.117, 0.5166], ["O", 0.5584, 0.7157, 0.1739], ["O", 0.7773, 0.4226, 0.9403], ["Ba", 0.5116, 0.0493, 0.09], ["O", 0.2042, 0.7872, 0.2683], ["Ba", 0.7465, 0.6461, 0.504], ["Al", 0.1097, 0.0286, 0.4307], ["Ba", 0.3607, 0.318, 0.8034], ["O", 0.5226, 0.9856, 0.7188], ["Ba", 0.7539, 0.829, 0.1592], ["Al", 0.0477, 0.506, 0.4208], ["Al", 0.4011, 0.317, 0.2316], ["O", 0.1993, 0.0811, 0.3339], ["Ba", 0.6053, 0.8976, 0.5482], ["O", 0.3074, 0.0167, 0.1359], ["Al", 0.4925, 0.5496, 0.8147], ["Al", 0.8117, 0.8974, 0.7252], ["O", 0.8192, 0.5916, 0.7], ["Ba", 0.0296, 0.7863, 0.3709], ["O", 0.7592, 0.1837, 0.3539], ["O", 0.4188, 0.3182, 0.3734], ["Al", 0.747, 0.0017, 0.9707], ["O", 0.4956, 0.2086, 0.6865], ["O", 0.1461, 0.5801, 0.4939], ["O", 0.1498, 0.9062, 0.487], ["O", 0.673, 0.7783, 0.3668], ["Ba", 0.906, 0.1268, 0.2134], ["Ba", 0.9195, 0.5581, 0.1937], ["Ba", 0.6827, 0.3052, 0.0839], ["O", 0.5092, 0.2392, 0.1811], ["O", 0.5021, 0.459, 0.9228], ["Ba", 0.7223, 0.4199, 0.744], ["Ba", 0.1225, 0.3476, 0.1271], ["Ba", 0.5277, 0.8285, 0.8462], ["O", 0.0983, 0.4858, 0.2888], ["O", 0.6414, 0.9152, 0.0047], ["Ba", 0.6776, 0.1312, 0.7543], ["Al", 0.4415, 0.0803, 0.6512], ["O", 0.2078, 0.402, 0.939], ["O", 0.1061, 0.1384, 0.7653], ["O", 0.6181, 0.6098, 0.7974], ["Ba", 0.4994, 0.363, 0.5493], ["O", 0.6534, 0.4755, 0.4802], ["O", 0.8064, 0.9794, 0.8425], ["O", 0.0127, 0.3782, 0.4685], ["O", 0.442, 0.7365, 0.3681], ["O", 0.2038, 0.7265, 0.0137], ["Ba", 0.0133, 0.3307, 0.668], ["O", 0.9904, 0.3322, 0.8796], ["Al", 0.0838, 0.4432, 0.8897], ["Al", 0.5511, 0.7919, 0.2964], ["O", 0.6903, 0.132, 0.9677], ["Al", 0.9057, 0.39, 0.9789], ["O", 0.7713, 0.9861, 0.6212], ["Ba", 0.36, 0.8128, 0.127], ["O", 0.7874, 0.6974, 0.9144], ["O", 0.5263, 0.9313, 0.2671], ["O", 0.9083, 0.3064, 0.0927], ["Ba", 0.1099, 0.9278, 0.6925], ["O", 0.7246, 0.4833, 0.2057], ["O", 0.9861, 0.0077, 0.3676], ["Ba", 0.2683, 0.5989, 0.689], ["O", 0.1145, 0.1223, 0.5401], ["O", 0.2335, 0.2911, 0.6338], ["O", 0.9303, 0.5897, 0.4191], ["O", 0.1098, 0.1264, 0.1144], ["Ba", 0.2728, 0.6079, 0.33], ["O", 0.1235, 0.918, 0.9194], ["O", 0.8125, 0.2692, 0.6436], ["Al", 0.224, 0.8093, 0.9017], ["O", 0.1818, 0.7565, 0.7776], ["O", 0.441, 0.4778, 0.7045], ["Ba", 0.2578, 0.0611, 0.9219], ["O", 0.7101, 0.7956, 0.7127], ["O", 0.4003, 0.6493, 0.8473], ["Ba", 0.8074, 0.3758, 0.399], ["O", 0.0012, 0.5001, 0.9963], ["Ba", 0.0872, 0.8936, 0.1252], ["Ba", 0.656, 0.5821, 0.0191], ["O", 0.3836, 0.4531, 0.1942]]}, "structure_after_r2scan": {"lattice_angstrom": [[12.53, -0.2, -0.126], [-0.2, 12.615, -0.396], [-0.126, -0.396, 12.264]], "sites_fractional": [["Al", 0.7373, 0.6831, 0.8022], ["O", 0.9431, 0.7437, 0.1566], ["O", 0.0722, 0.5052, 0.7747], ["Ba", 0.2182, 0.2934, 0.4323], ["Al", 0.2265, 0.1184, 0.1941], ["Ba", 0.9829, 0.1106, 0.9209], ["Ba", 0.9781, 0.6824, 0.9389], ["Ba", 0.0084, 0.6537, 0.6488], ["O", 0.9193, 0.8408, 0.6548], ["O", 0.4667, 0.0487, 0.5137], ["O", 0.8594, 0.9854, 0.0634], ["Ba", 0.5601, 0.1372, 0.3558], ["O", 0.336, 0.8832, 0.9161], ["Ba", 0.5639, 0.5416, 0.3151], ["O", 0.3059, 0.0865, 0.6871], ["Ba", 0.3341, 0.5514, 0.0253], ["Ba", 0.33, 0.9347, 0.3766], ["O", 0.2823, 0.2482, 0.2129], ["Al", 0.194, 0.1603, 0.6578], ["Ba", 0.8519, 0.0958, 0.5018], ["O", 0.5323, 0.7047, 0.171], ["O", 0.7777, 0.4119, 0.9523], ["Ba", 0.5181, 0.0458, 0.0822], ["O", 0.2084, 0.787, 0.2596], ["Ba", 0.7634, 0.6712, 0.5154], ["Al", 0.103, 0.036, 0.4252], ["Ba", 0.3665, 0.3157, 0.8099], ["O", 0.5124, 0.9914, 0.7266], ["Ba", 0.7546, 0.8196, 0.1406], ["Al", 0.0597, 0.5105, 0.4237], ["Al", 0.4071, 0.3191, 0.2357], ["O", 0.1871, 0.0926, 0.3286], ["Ba", 0.5729, 0.8814, 0.5485], ["O", 0.3101, 0.0192, 0.1418], ["Al", 0.4902, 0.548, 0.814], ["Al", 0.8033, 0.8971, 0.7086], ["O", 0.833, 0.607, 0.7322], ["Ba", 0.0329, 0.7849, 0.3636], ["O", 0.7575, 0.1853, 0.336], ["O", 0.4311, 0.3226, 0.3801], ["Al", 0.7539, 0.9963, 0.9654], ["O", 0.503, 0.2118, 0.6937], ["O", 0.1625, 0.5826, 0.501], ["O", 0.1521, 0.9196, 0.4749], ["O", 0.6678, 0.7663, 0.3617], ["Ba", 0.9151, 0.1274, 0.2096], ["Ba", 0.9153, 0.5512, 0.204], ["Ba", 0.6962, 0.2964, 0.1097], ["O", 0.5082, 0.2385, 0.1779], ["O", 0.4916, 0.4614, 0.922], ["Ba", 0.7435, 0.4295, 0.7474], ["Ba", 0.1317, 0.3526, 0.1302], ["Ba", 0.5185, 0.826, 0.8407], ["O", 0.104, 0.4963, 0.2876], ["O", 0.6428, 0.9145, 0.994], ["Ba", 0.6787, 0.1309, 0.7588], ["Al", 0.4427, 0.0848, 0.653], ["O", 0.208, 0.4084, 0.938], ["O", 0.1113, 0.1336, 0.7677], ["O", 0.6195, 0.6017, 0.8013], ["Ba", 0.5245, 0.3624, 0.5575], ["O", 0.6704, 0.4929, 0.4984], ["O", 0.8131, 0.9792, 0.8329], ["O", 0.026, 0.3845, 0.4686], ["O", 0.4431, 0.7618, 0.3833], ["O", 0.1881, 0.7326, 0.9996], ["Ba", 0.0128, 0.3168, 0.6624], ["O", 0.9855, 0.3227, 0.8791], ["Al", 0.0802, 0.4361, 0.8917], ["Al", 0.5469, 0.7928, 0.292], ["O", 0.7029, 0.1261, 0.9741], ["Al", 0.9067, 0.3792, 0.9858], ["O", 0.7444, 0.9802, 0.6141], ["Ba", 0.3552, 0.8167, 0.1141], ["O", 0.7733, 0.7052, 0.9411], ["O", 0.5333, 0.9288, 0.2572], ["O", 0.9165, 0.3084, 0.1039], ["Ba", 0.1053, 0.9278, 0.6805], ["O", 0.7196, 0.4849, 0.2134], ["O", 0.9793, 0.0035, 0.3605], ["Ba", 0.2574, 0.5738, 0.6985], ["O", 0.1055, 0.13, 0.54], ["O", 0.2298, 0.2943, 0.6442], ["O", 0.9424, 0.5906, 0.4298], ["O", 0.1156, 0.1261, 0.1023], ["Ba", 0.2829, 0.6204, 0.3353], ["O", 0.1197, 0.9227, 0.9093], ["O", 0.8069, 0.2754, 0.6146], ["Al", 0.2108, 0.8124, 0.8898], ["O", 0.171, 0.7537, 0.7607], ["O", 0.436, 0.4728, 0.6998], ["Ba", 0.2624, 0.0624, 0.9183], ["O", 0.7062, 0.7907, 0.7206], ["O", 0.4017, 0.6467, 0.853], ["Ba", 0.8145, 0.3754, 0.4231], ["O", 0.0023, 0.4917, 0.0043], ["Ba", 0.0824, 0.8929, 0.1171], ["Ba", 0.6467, 0.5661, 0.0283], ["O", 0.389, 0.4525, 0.2018]]}, "run_times": ["r²SCAN and HSE06 on the channel's crystal in our DFT code (4 atoms): 11 s on 16 vCPUs (Intel Xeon).", "melt and quench of the insulator on the channel with PET-MAD, 10 runs (278 atoms): 665 to 1,303 s each on 16 vCPUs (AMD EPYC, Intel Xeon).", "r²SCAN relaxation of the stack in our DFT code, 10 runs (368 atoms): 548 to 1,265 s each on 16 vCPUs (AMD EPYC, Intel Xeon).", "melt, quench and vibrations of the glass with PET-MAD, on its energy's gradient, 6 runs (99 atoms): 2,522 to 2,604 s each on 4 vCPUs (AMD EPYC).", "r²SCAN relaxation of the glass in our DFT code, 6 runs (99 atoms): 141 to 354 s each on 16 vCPUs (AMD EPYC, Intel Xeon).", "levels of the glass in our DFT code, once with HSE06 and twice with dielectric-dependent PBE0, 6 runs (99 atoms): 276 to 429 s each on 16 vCPUs (AMD EPYC, Intel Xeon)."]}